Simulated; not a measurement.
{"formula": "Tb3WB7", "space_group": "Cmcm", "property": "plasma frequency and Fermi velocity", "method": {"name": "r²SCAN", "program": "Our DFT code and BoltzTraP2 26.3.1", "known_error": "In our tests on 28 metals, its plasma frequencies missed the measured ones by 13% in the median and were mostly too high, most of all in the magnets Fe and FeSn, at 1.7 and 2.6 times the measured."}, "notes": ["BoltzTraP2 interpolated the bands from 2541 irreducible k-points. The sums over the Fermi surface are at 300 K, without spin–orbit coupling. The plasma frequency is Drude's, unscreened. All electrons are taken to have one mean free path λ, which isn't calculated. Correlations that make electrons heavier are left out.", "The remaining notes are on the crystal's structure and ground state.", "Tb is calculated as trivalent, with its 4f electrons held in the core, so their moment and levels are left out. Its PAW file is pslibrary's, regenerated with an added f projector that was set by agreement with VASP.", "The ground state's values with spin–orbit coupling are our DFT code's without it, plus the changes that VASP finds in r²SCAN, since our DFT code can't add it with our PAW files that hold 4f electrons in the core."], "caution": "Some of these results are doubtful; see the notes after them.", "values": {"plasma_frequency_eV": 1.44, "rms_fermi_velocity_1e5_m_per_s": 2.87, "resistivity_times_mean_free_path_1e-16_ohm_m2": 76.9, "lowest_plasma_frequency_eV": 1.3, "highest_plasma_frequency_eV": 1.64, "resistivity_times_mean_free_path_along_best_axis_1e-16_ohm_m2": 65.0, "resistivity_times_mean_free_path_along_worst_axis_1e-16_ohm_m2": 90.5}, "structure": {"cell": {"a": 3.476, "b": 16.056, "c": 9.501}, "sites": [["Tb", "4c", 0, 0.2438, 0.25], ["Tb", "8f", 0, 0.1066, 0.5606], ["W", "4c", 0, 0.054, 0.25], ["B", "4c", 0, 0.4575, 0.25], ["B", "8f", 0, 0.2726, 0.5333], ["B", "8f", 0, 0.3653, 0.6474], ["B", "8f", 0, 0.4797, 0.5925]], "relaxed_in": "r²SCAN", "starting_structure": "a calculated one from the Materials Project"}, "ground_state": {"method": "r²SCAN", "program": "our DFT code", "energy_above_hull_meV_per_atom": 0, "magnetic_order_without_4f_moments": "none"}, "notes_on_the_results": {"notes": ["The plasma frequency is 1.64 eV along a, 1.37 along c and 1.30 along b, with a root mean square of 1.44. On their own k-mesh, these sums have 0.12 states per eV and atom at the Fermi level.", "The resistivity times λ is 65.0 × 10⁻¹⁶ Ω m² along a, 79.6 along c and 90.5 along b, with a harmonic mean of 76.9.", "In this method it has few carriers, whose number rests on a slight overlap of the bands, so these figures are only rough."]}, "run_times": {"this_property": ["Our DFT code, r²SCAN single point with band energies, 10 runs (22 atoms, 192 k-points): from 12 s (bands at 64 k-points) to 61 s (bands at 995 k-points) on 16 vCPUs (AMD EPYC), summing to 4.8 min.", "BoltzTraP2, band interpolation and Boltzmann transport, 5 runs (22 atoms): from 4 s (4 bands, 64 irreducible k-points) to 37 s (5 bands, 2,541 irreducible k-points) on 4 vCPUs (AMD EPYC), summing to 56 s.", "Together these used 80 vCPU-minutes."]}}